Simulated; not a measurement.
{"formula": "FeIn(BO3)2", "space_group": "R-3", "property": "band gap and magnetic moments under pressure", "method": {"name": "r²SCAN+U (U = 2.5 eV on Fe), from cells of slightly less and more volume with the shape and atoms relaxed, at 0 K", "program": "dft", "known_error": "In our tests of r²SCAN on nine mostly stiff crystals without moments, the gap's dE/d ln V was on average 1.0 eV from the measured one and its dE/dP 7 meV per GPa, though a soft crystal's error per GPa can be many times that, and those tests say nothing of a magnet's slopes."}, "notes": ["The remaining notes are on the crystal's structure and ground state.", "In our tests on oxides, the gap in r²SCAN with a U missed measured ones by 0.5 eV on average, and was about as often too wide as too narrow.", "r²SCAN+U can choose the wrong magnetic order, or give one to a crystal that really has none."], "values": {"gap_slope_with_pressure_meV_per_GPa": 14.8, "gap_slope_with_log_volume_eV": -2.64, "least_direct_gap_slope_with_log_volume_eV": -2.33, "log_moment_slope_with_log_volume": 0.01, "hydrostatic_bulk_modulus_GPa": 178}, "structure": {"cell": {"a": 4.74, "c": 15.019}, "sites": [["Fe", "3a", 0, 0, 0], ["In", "3b", 0, 0, 0.5], ["B", "6c", 0, 0, 0.2541], ["O", "18f", 0.0162, 0.2981, 0.7468]], "relaxed_in": "r²SCAN+U (U = 2.5 eV on Fe)", "starting_structure": "a calculated one, made by putting other elements into a structure from the Materials Project or the Crystallography Open Database and relaxing it with the learned potential PET-OMat"}, "ground_state": {"method": "r²SCAN+U", "program": "dft", "energy_above_hull_meV_per_atom": 3, "band_gap_eV": 2.62, "magnetic_order": "antiferromagnetic"}, "notes_on_the_results": {"notes": ["With 2% less and more volume (steps of 0.02 in ln V), and the shape and atoms relaxed, in the same magnetic order, the pressure changes by +3.71 and −3.40 GPa, which is a bulk modulus of 178 GPa. Each 1% of volume changes a by 0.21% and c by 0.57%.", "The r²SCAN+U gap changes by +50 meV when squeezed and by −56 meV when stretched, so dE/d ln V is −2.64 eV and dE/dP is 14.8 meV per GPa.", "The least direct gap changes by +44 meV when squeezed and by −50 meV when stretched, so its dE/d ln V is −2.33 eV and its dE/dP is 13.1 meV per GPa.", "The integral of the spin density's size, which is 0.49 μB per atom, changes by −0.03% when squeezed and by +0.03% when stretched, so d ln m/d ln V is 0.01."]}, "run_times": {"this_property": ["r²SCAN+U relaxation in a fixed cell, 9 runs (20 atoms, 216 k-points, spin-polarised): from 25 s (2 steps) to 49 s (5 steps) on 16 vCPUs (AMD EPYC), summing to 5.6 min.", "r²SCAN+U single point with band energies, 3 runs (20 atoms, 216 k-points, bands at 95 k-points, spin-polarised): 26 to 39 s each on 16 vCPUs (AMD EPYC), summing to 92 s.", "Together these used 1.9 vCPU-hours."]}}